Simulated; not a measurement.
{"formula": "MgCdPtO4", "space_group": "Imma", "property": "effective masses", "method": {"name": "r²SCAN without spin–orbit coupling or phonons, as the bare bands' conductivity masses, averaged over each edge's carriers at 300 K", "program": "The DFT code and BoltzTraP2 26.3.1", "known_error": "We have no test on the edges of a gap that may lie between d levels, whose masses depend strongly on the functional."}, "notes": ["A carrier's mass is the harmonic mean over directions.", "The distance to the next band is the least at one k-point, among the states within 0.1 eV of the edge.", "Spin–orbit coupling on its heavy atoms can change the masses markedly.", "Coordinates of k are in the reciprocal axes of the conventional cell.", "The remaining notes are on the crystal's structure and ground state.", "The gap of an oxide of Zn, Cd, In or tetravalent Sn in r²SCAN is often half the real one."], "caution": "Some of these results are doubtful; see the notes after them.", "structure": {"cell": {"a": 6.099, "b": 6.312, "c": 8.843}, "sites": [["Mg", "4c", 0.25, 0.25, 0.25], ["Cd", "4e", 0, 0.25, 0.6459], ["Pt", "4a", 0, 0, 0], ["O", "8h", 0, 0.035, 0.2282], ["O", "8i", 0.2119, 0.25, 0.0094]], "relaxed_in": "r²SCAN", "starting_structure": "a calculated one from the Alexandria database"}, "values": {"electron_mass_mₑ": 0.48, "electron_masses_by_direction_mₑ": {"along a": 0.43, "along c": 0.44, "along b": 0.61}, "electron_density_of_states_mass_mₑ": 0.48, "effective_density_of_conduction_states_at_300_K_per_cm3": 8.3e+18, "conduction_bottom_at": "zone-boundary point k = (0, 0, 1)", "distance_to_the_next_conduction_band_eV": 0.78, "hole_mass_mₑ": 2.1, "hole_masses_by_direction_mₑ": {"along c": 1.6, "along a": 2.0, "along b": 3.1}, "hole_density_of_states_mass_mₑ": 2.0, "effective_density_of_valence_states_at_300_K_per_cm3": 7.4e+19, "valence_top_at": "zone-boundary point k = (0, 0, 1)", "distance_to_the_next_valence_band_eV": 0.22}, "ground_state": {"method": "r²SCAN", "program": "dft", "energy_above_hull_meV_per_atom": 0, "magnetic_order": "none"}, "notes_on_the_results": {"notes": ["The gap of these bands, 1.37 eV, is well under HSE06's with spin–orbit coupling, 2.69, so their edges may be other states than the real ones, or have other shapes."]}, "run_times": {"this_property": ["r²SCAN single point with band energies, 2 runs (14 atoms, 4×4×4 k-mesh): 18 s (bands at 58 k-points) and 18 s (bands at 61 k-points) on 4 vCPUs (Intel Xeon).", "r²SCAN single point with band energies, 4 runs (14 atoms, 4×4×4 k-mesh): from 9 s (bands at 189 k-points) to 20 s (bands at 253 k-points) on 16 vCPUs (Intel Xeon), summing to 61 s.", "BoltzTraP2, band interpolation and Boltzmann transport (14 atoms, 5 bands, 533 irreducible k-points): 20 s on 4 vCPUs (Intel Xeon).", "Together these used 20 vCPU-minutes."]}}